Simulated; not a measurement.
{"formula": "C8H24FeN2Se10Sn4", "space_group": "I-4", "property": "Mössbauer parameters", "of": {"nucleus": "119Sn"}, "method": {"name": "r²SCAN+rVV10", "program": "dft", "known_error": "In our tests its isomer shifts missed 27 measured ones by 0.12 mm/s on average, and its splittings were typically a quarter off, and too large for tin(II)."}, "notes": ["The parameters are for atoms at rest. Velocities are for the γ ray of 23.87 keV. The splitting has the sign of eQVzz, for the excited level's tabulated quadrupole moment Q of −132 mb (Stone, IAEA, INDC(NDS)-0833, 2021).", "The hyperfine field rests on the calculated magnetic order, leaves out its orbital and dipolar parts, and isn't given as a value. At Sb in Pd₂MnSb it was 15% too large (Phys. Rev. C 13, OSTI 7362589).", "The isomer shift is against CaSnO₃ or SnO₂, from the density at the nucleus by a straight line that is fitted to the measured shifts of 27 sites. How well it ranks similar crystals hasn't been tested.", "Spin–orbit coupling is left out, which can move the gradients at and beside Sn. In our tests it moved some heavy elements' by next to nothing, and Bi's in Bi₂Se₃ by over half.", "The gradients are those of the magnetic state, whose order, uneven filling of the orbitals or slight distortion can give a site a gradient or an asymmetry that the structure's symmetry forbids.", "The remaining notes are on the crystal's structure and ground state.", "Without a U, the gap in r²SCAN+rVV10 of a compound with moments on an open d shell can be several times too narrow.", "r²SCAN+rVV10 can choose the wrong magnetic order, or give one to a crystal that really has none."], "caution": "The crystal's structure or ground state is in some doubt; see the notes after the results.", "structure": {"cell": {"a": 9.816, "c": 15.344}, "sites": [["N", "2a", 0, 0, 0], ["N", "2c", 0, 0.5, 0.25], ["H", "8g", 0.0226, 0.15, 0.0963], ["H", "8g", 0.0556, 0.3624, 0.1519], ["H", "8g", 0.0528, 0.7066, 0.2354], ["H", "8g", 0.0649, 0.1384, 0.9029], ["H", "8g", 0.0943, 0.378, 0.3454], ["H", "8g", 0.1021, 0.8118, 0.0143], ["Fe", "2b", 0, 0, 0.5], ["Sn", "8g", 0.0793, 0.3097, 0.6563], ["C", "8g", 0.0325, 0.6194, 0.1934], ["C", "8g", 0.0593, 0.8906, 0.0562], ["Se", "4f", 0, 0.5, 0.5539], ["Se", "8g", 0.1153, 0.7811, 0.7489], ["Se", "8g", 0.118, 0.8165, 0.4266]], "relaxed_in": "r²SCAN+rVV10", "starting_structure": "a calculated one from the Materials Project"}, "values": {"sites": {"Sn": {"isomer_shift_mm_per_s": 1.62, "quadrupole_splitting_mm_per_s": 0.58, "Vzz_1e21_V_per_m2": -6.96, "asymmetry": 0.29, "Vzz_axis": "towards a neighbouring Se", "contact_hyperfine_field_T": null}}}, "ground_state": {"method": "r²SCAN+rVV10", "program": "dft", "energy_above_hull_meV_per_atom": 79, "magnetic_order": "ferromagnetic", "kind_of_order_is_decided_in_this_method": false}, "notes_on_the_results": {"notes": ["At Sn the calculation gives a contact hyperfine field of −11.8 T, counted as positive along the crystal's net spin moment.", "By Löwdin's projections, Sn's valence shell holds 1.26 s and 2.07 p electrons, of which the p orbital along the axis of Vzz holds 0.71 electrons, and the two across it 0.68 each on average. These counts move charge from anions to cations, so they compare only between sites with like neighbours, and to about 0.03 electron. In our tests an imbalance of under 0.2 electron followed the gradient poorly. In a few test crystals an s electron was worth about +3.6 mm/s of shift, and a p electron −0.4.", "The remaining notes are on the crystal's structure and ground state.", "The magnetic order is undecided, since the lowest states are too close to rank with confidence. The spins lie 9.8 Å or more apart and hardly couple, so they would be paramagnetic at all but the lowest temperatures."]}, "run_times": {"this_property": ["r²SCAN+rVV10 single point with electric field gradients (49 atoms, 4×4×4 k-mesh, spin-polarised): 1.8 min on 16 vCPUs (AMD EPYC).", "r²SCAN+rVV10 single point (49 atoms, 4×4×4 k-mesh, spin-polarised): 2.7 min on 16 vCPUs (AMD EPYC).", "Together these used 72 vCPU-minutes."]}}